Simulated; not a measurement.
{"formula": "Ca2FeOsO6", "space_group": "P2_1/c", "property": "magnetic ground state among collinear orders", "method": {"name": "r²SCAN+U (U = 2.5 eV on Fe)", "program": "dft", "known_error": "On oxides and halides with a U in our tests, it told rightly whether a magnet has a net moment or is an antiferromagnet in 158 of 184, missed measured ordered moments by 0.3 μB on average, and gave an order to 10 of 11 that really have none. Its competing phases and elements may have used one too. Put on one zero, their energies agreed within 0.13 meV per atom in nine of ten, but about one magnetic run in fifty ended in another state."}, "notes": ["The moments are spins alone, and a site's is that within a sphere whose radius is about 0.4 of its atom's shortest bond. That holds only a third to three quarters of a 4d or 5d ion's spin.", "A label such as O1 counts that element's sites, in the structure's order.", "The values with spin–orbit coupling rest on a further run, with no atom moved and the spins started along c. All the others leave it out.", "With spin–orbit coupling a gap in r²SCAN+U is usually too narrow, so it needn't be nearer the real one than the gap without.", "The magnetic orders were compared without spin–orbit coupling, which is strong on Os, and can change which is lowest."], "caution": "Some of these results are doubtful; see the notes after them.", "structure": {"cell": {"a": 5.372, "b": 5.528, "c": 9.359, "beta": 125.01}, "sites": [["Ca", "4e", 0.2366, 0.0534, 0.7493], ["Fe", "2a", 0, 0, 0], ["Os", "2d", 0.5, 0, 0.5], ["O", "4e", 0.16, 0.2005, 0.4539], ["O", "4e", 0.2557, 0.7085, 0.4522], ["O", "4e", 0.3439, 0.0265, 0.2536]], "relaxed_in": "r²SCAN+U (U = 2.5 eV on Fe)", "starting_structure": "a calculated one from the Materials Project"}, "values": {"magnetic_order": "ferrimagnetic", "kind_of_order_is_decided_in_this_method": true, "net_moment_μB_per_formula_unit": 2.0, "magnetisation_T": 0.2, "site_moments_μB": {"Fe": 3.93, "Os": -1.27, "O1": -0.03, "O2": -0.03, "O3": -0.03}, "with_spin_orbit": {"sizes_of_spin_moments_μB": {"Fe": 3.93, "Os": 1.22}, "net_spin_moment_μB_per_formula_unit": 2.09}, "without_it_on_the_same_k_points": {"sizes_of_spin_moments_μB": {"Fe": 3.93, "Os": 1.26}, "net_spin_moment_μB_per_formula_unit": 2.0}, "list_of_orders": [{"order": "parallel spins on Fe with Os opposed", "energy_meV_per_magnetic_atom": -153}, {"order": "spins opposed in half of the Fe–Os pairs at 3.84 Å, all at 3.86 Å and none of the Fe–Fe pairs at 5.39 Å", "energy_meV_per_magnetic_atom": -143}, {"order": "spins opposed in all of the Fe–Os pairs at 3.84 Å, half at 3.86 Å and none of the Fe–Fe pairs at 5.39 Å", "energy_meV_per_magnetic_atom": -128}, {"order": "parallel spins", "energy_meV_per_magnetic_atom": 0}]}, "measured": ["The measured magnetic order is ferrimagnetic (quoted by Hou et al., Scientific Reports, 2015).", "A real order can be non-collinear, or repeat over a longer distance than any of the few arrangements that are calculated."], "ground_state": {"method": "r²SCAN+U", "program": "dft", "energy_above_hull_meV_per_atom": 0}, "notes_on_the_results": {"notes": ["By their coarse meshes of k-points, the list's energies can be several meV off.", "Spins are opposed in all of the Fe–Os pairs at 3.83 Å and in all at 3.85 Å. The pairs that O bridges at over 140° are Fe–O–Os at 3.83 Å (150°) and 3.85 Å (150 to 151°), all opposed.", "This is the lowest state found from 20 collinear starts. The list's distances and energies, per Fe or Os atom, are from rougher runs with fewer k-points, on the structure relaxed from parallel spins. With the two compared states relaxed and with the full k-points, the best other state whose large spins aren't parallel lies 9.1 meV per Fe or Os atom higher. The list leaves out further states, from −127 up. In the list, the state at 0 is a metal.", "The crystal has moments on Os, which has no U, and in our tests on such compounds the gap in r²SCAN+U was typically a third of HSE06's."]}}